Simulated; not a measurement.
{"formula": "ZnAl2O4", "space_group": "Fd-3m", "property": "relaxed structure and ground state", "method": {"name": "r²SCAN+rVV10", "program": "dft", "in_general": "The crystal is relaxed with density functional theory in a plane-wave PAW code, using r²SCAN+rVV10, with spin. That is r²SCAN, a meta-GGA functional, with the nonlocal rVV10 term for dispersion forces. DFT starts from a learned potential's guess (PET-MAD or PET-OMat) where that lies near the starting structure, and from the starting structure too where the guess goes far. A few collinear magnetic orders are tried wherever a moment survives, and the relaxation keeps the starting symmetry unless such an order lowers it. All this is at 0 K, for perfectly ordered crystals, without zero-point energy, spin–orbit coupling or a Hubbard U."}, "structure": {"origin_choice": 2, "cell": {"a": 8.062}, "sites": [["Zn", "8a", 0.125, 0.125, 0.125], ["Al", "16d", 0.5, 0.5, 0.5], ["O", "32e", 0.264, 0.264, 0.264]], "relaxed_in": "r²SCAN+rVV10", "starting_structure": "a measured one from the Crystallography Open Database", "before_relaxation": {"space_group": "Fd-3m", "origin_choice": 2, "cell": {"a": 8.085}, "sites": [["Zn", "8a", 0.125, 0.125, 0.125], ["Al", "16d", 0.5, 0.5, 0.5], ["O", "32e", 0.2644, 0.2644, 0.2644]]}}, "values": {"volume_Å3_per_atom": 9.36, "density_g_per_cm3": 4.65, "formation_energy_eV_per_atom": -2.948, "cohesive_energy_eV_per_atom": 5.89, "band_gap_eV": 4.77, "least_direct_gap_eV": 4.77, "magnetic_order": "none"}, "measured": ["Measured at an unlisted temperature: a = 8.085 Å (Popovic et al., American Mineralogist, 2009; COD 9013642). The relaxed volume is 0.8% smaller. In the measured cell, the relaxed fractional coordinates put every atom within 0.01 Å of its measured place."], "notes_on_the_results": {"notes": ["Relaxed ZnAl₂O₄: space group Fd-3m, 14 atoms in the primitive cell, 9.36 Å³ per atom, 4.65 g/cm³", "Neighbours: Zn has 4 O at 1.94 Å [ZnO₄ tetrahedron]. Al has 6 O at 1.91 Å [AlO₆ octahedron, angles 83 to 97°]. O has 3 Al at 1.91 Å and 1 Zn at 1.94 Å. The shortest Al–Al distance is 2.85 Å, Zn–Al 3.34 Å and Zn–Zn 3.49 Å.", "Formation energy: −2.948 eV per atom, from hcp Zn (space group P6_3/mmc), fcc Al (space group Fm-3m) and O₂ molecules.", "Magnetism: no moments survive from a start with parallel spins.", "Band gap (r²SCAN+rVV10): 4.77 eV, direct, at Γ."]}, "run_times": {"this_calculation": ["r²SCAN+rVV10 single point, 2 runs (14 atoms): 4 s (7×7×7 k-mesh) and 8 s (4×4×4 k-mesh, spin-polarised) on 4 vCPUs (Intel Xeon).", "r²SCAN+rVV10 relaxation (14 atoms, 4×4×4 k-mesh, 4 steps): 10 s on 4 vCPUs (Intel Xeon).", "r²SCAN+rVV10 single point with band energies, 3 runs (14 atoms, 4×4×4 k-mesh): from 5 s (bands at 8 k-points) to 7 s (bands at 2 k-points) on 4 vCPUs, summing to 18 s.", "Together these used 2.7 vCPU-minutes."]}}